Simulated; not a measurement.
{"title": "Cl* + H* → HCl(g), with one atom from each of two neighbouring top atoms that aren't dimerised (GeH–Cl and SnH–H) on otherwise H-covered Ge(001)-2×1", "sort": "recombinative desorption", "process": "epitaxy on Ge from the vapour, or its doping, pretreatment or contamination", "equation": "Cl* + H* → HCl(g)", "surface": "H-covered Ge(001)-2×1: rows of dimers, of which one in eight is opened into two units like those of the dihydride. Each dangling bond bears H, except at the reacting site. The site is two neighbouring top atoms that aren't dimerised (Ge and Sn), of which the first bears Cl and the second H. Each also has an outer H. In this step one atom leaves each of the two, so that they can dimerise. Both can instead leave one of them, which for H₂ on Si has a far lower barrier, so this needn't be the face's own. In the equation, * marks a group on the surface.", "series": [{"series": "recombinative desorption, as the site's atoms change (reaction: Cl* + H* → HCl(g); crystal: Ge; face: (001)-2×1; cover of the other sites: H; site: two neighbouring top atoms that aren't dimerised)", "what_changes": "the site's atoms", "here": "with one atom from each of two neighbouring top atoms that aren't dimerised (GeH–Cl and SnH–H)"}, {"series": "recombinative desorption, as the site changes (reaction: Cl* + H* → HCl(g); crystal: Ge; face: (001)-2×1; cover of the other sites: H; site's atoms: Ge and Sn)", "what_changes": "the site", "here": "with one atom from each of two neighbouring top atoms that aren't dimerised (GeH–Cl and SnH–H)"}, {"series": "recombinative desorption, as the reaction changes (crystal: Ge; face: (001)-2×1; cover of the other sites: H; site: two neighbouring top atoms that aren't dimerised; site's atoms: Ge and Sn)", "what_changes": "the reaction", "here": "Cl* + H* → HCl(g), with one atom from each of two neighbouring top atoms that aren't dimerised (GeH–Cl and SnH–H)"}], "method": {"slab": "The slab has 7 atomic layers, and was built at the bulk's r²SCAN+rVV10 lattice constants. Its lowest two layers are held, as is the underside's ending of H. The top's reconstruction and cover were chosen, and weren't tested against others. For this record DFT relaxed all but the 64 held atoms of the slab's 162 (SnGe₁₁₁H₄₉Cl), in a periodic cell of 16.00 by 16.00 Å at 90° (2.56 nm²) that is 25 Å high.", "dft": "Plane-wave PAW DFT in our DFT code, with a cutoff of 510 eV (around which the plane waves fade out), the single k-point (0.25, 0.25), Gaussian smearing of 0.02 eV and a dipole correction. Each gas is one molecule in a box, at the same cutoff. Structures were converged on r²SCAN+rVV10's own forces, to 0.03 eV/Å unless a doubt says otherwise, by our optimiser, in which a learned potential only chooses the next point. Each energy is then a single point with a search for lower electronic states, magnetic ones included. The values in HSE06-D3(BJ), rev-vdW-DF2 and RPBE are such single points on r²SCAN+rVV10's structures, and not those methods' own minima or saddles. RPBE has no dispersion term, so can put a state that dispersion binds, as it does a large adsorbed molecule, far too high.", "search": "Paths were searched with the potential PET-MAD (PET-MAD-S 1.6, learned from r²SCAN without spin), with D3(BJ) added. From 1 choice of reacting atoms it relaxed 95 poses with the bonds half made, tried to climb from 1 of them to saddles, and drove the bonds from 10 other starts, and found 11 paths, repeats included. One of the lowest paths was then tried in DFT. Each saddle has a negative curvature in DFT, and was followed down on both sides. A lower path, or another reaction altogether, may exist.", "clusters": "A value “on a cluster” is the slab's in HSE06-D3(BJ), plus the named method's less HSE06-D3(BJ)'s on H15ClGe8Sn, which is cut from each structure around the reacting atoms, with H on its 12 cut bonds. A gas is its own cluster. Those runs are our DFT code's, all-electron and scalar-relativistic, with the functionals in x2c-TZVPPall with added diffuse functions, and with no counterpoise correction. Whatever the cluster leaves out, such as most of a molecule's binding by dispersion, stays the hybrid's. As a test of the cut, the change from r²SCAN+rVV10 to HSE06-D3(BJ) in the barrier differs by 0.03 eV between cluster and slab, or 2% of that value.", "zero_point_terms": "They are harmonic, from the vibrations of 10 atoms at and around the reacting bonds, with all the others held. Each is for r²SCAN+rVV10's own states, and needn't suit a method whose value is between others."}, "known_errors": ["This sort of step missed our check against measurements. Against 6 measured barriers to the desorption of H₂ from Si, Ge and diamond, and of HCl and HBr from Ge, with zero-point terms added and the lowest of our mechanisms for each, r²SCAN+rVV10 was off by 0.33 eV on average (15% of their mean size), and too high in 4. On the same structures the error was 0.34 eV (15%) in HSE06-D3(BJ), 0.43 eV (19%) in rev-vdW-DF2, 0.49 eV (21%) in RPBE. Of 8 differences over 0.3 eV between those cases, r²SCAN+rVV10 had the right sign in 8, and was off by 0.63 eV (39%) on average. Most of the references rest on desorption peaks with an assumed prefactor, and are uncertain by about 15%. The largest misses, on diamond, are each for one mechanism. ", "In 94 random steps of this kind, a second search with two to four times the tries found a path more than 0.1 eV lower, or one with no barrier, in 6, where barriers averaged 1.0 eV. Six slower ones hadn't ended, and neither search can find a mechanism that wasn't among its routes.", "On our structures, mostly of non-metals, VASP's single points repeated 133 of r²SCAN+rVV10's barriers to 0.008 eV on average (1% of their mean size), and 159 reaction energies to 0.012 eV (1%). A finer k-mesh moved such values by under 0.01 eV on average (under 1%), and by 0.17 eV at most.", "Energies are electronic ones, extrapolated to no smearing, with no zero-point, thermal or entropy terms and no spin–orbit coupling. They hold for this slab and coverage, and the slab's size wasn't varied for this case."], "reacting_bonds": {"site_and_mechanism": "the two groups join and leave", "bonds_to_form": ["Cl162–H161"], "bonds_to_break": ["Sn12–H161"], "pairs_that_the_search_drew_together": ["Ge11–Sn12"], "bonds_free_to_break_or_stay": ["Ge11–Cl162"]}, "outcome": "One saddle was found on the path.", "values": [{"quantity": "barrier", "definition": "The energy of the saddle less that of the surface before the step.", "eV": {"r²SCAN+rVV10": 1.63, "HSE06-D3(BJ)": 1.69, "rev-vdW-DF2": 1.37, "RPBE": 1.32, "ωB97M-V on a cluster": 1.94}, "agreement": "The slab's 3 methods with dispersion span 0.32 eV, or 20% of r²SCAN+rVV10's value.", "zero_point_term_to_add_eV": {"r²SCAN+rVV10": -0.07}}, {"quantity": "reverse barrier", "definition": "The energy of the saddle less that of the path's end.", "eV": {"r²SCAN+rVV10": 1.5, "HSE06-D3(BJ)": 1.58, "rev-vdW-DF2": 1.27, "RPBE": 1.41, "ωB97M-V on a cluster": 1.76}, "agreement": "The slab's 3 methods with dispersion span 0.31 eV, or 21% of r²SCAN+rVV10's value.", "zero_point_term_to_add_eV": {"r²SCAN+rVV10": -0.07}}, {"quantity": "reaction energy", "definition": "The energy of the products apart less that of the surface before the step. It's negative where the step releases energy. The surface after was relaxed from this path's end, and may not be in its lowest form.", "eV": {"r²SCAN+rVV10": 0.29, "HSE06-D3(BJ)": 0.31, "rev-vdW-DF2": 0.25, "RPBE": -0.15, "ωB97M-V on a cluster": 0.34}, "agreement": "The slab's 3 methods with dispersion agree on the sign, and span 0.06 eV, or 21% of r²SCAN+rVV10's value. RPBE, without dispersion, has the opposite sign to r²SCAN+rVV10.", "zero_point_term_to_add_eV": {"r²SCAN+rVV10": -0.03}}, {"quantity": "reaction energy before anything leaves", "definition": "The energy of the path's end less that of the surface before the step.", "eV": {"r²SCAN+rVV10": 0.13, "HSE06-D3(BJ)": 0.11, "rev-vdW-DF2": 0.1, "RPBE": -0.09, "ωB97M-V on a cluster": 0.18}, "agreement": "The slab's 3 methods with dispersion agree on the sign, and span 0.03 eV, or 23% of r²SCAN+rVV10's value. RPBE, without dispersion, has the opposite sign to r²SCAN+rVV10.", "zero_point_term_to_add_eV": {"r²SCAN+rVV10": 0.0}}, {"quantity": "desorption energy of what leaves", "definition": "The energy of the products apart less that of the path's end. It includes the surface's relaxation afterwards, and no barrier to it was searched for.", "eV": {"r²SCAN+rVV10": 0.17, "HSE06-D3(BJ)": 0.2, "rev-vdW-DF2": 0.15, "RPBE": -0.05, "ωB97M-V on a cluster": 0.16}, "agreement": "The slab's 3 methods with dispersion agree on the sign, and span 0.05 eV, or 29% of r²SCAN+rVV10's value. RPBE, without dispersion, has the opposite sign to r²SCAN+rVV10.", "zero_point_term_to_add_eV": {"r²SCAN+rVV10": -0.03}}], "rate_constants": {"about": "log₁₀ of rates in s⁻¹ over one saddle at one site, by harmonic transition-state theory. Each takes its method's energies, and r²SCAN+rVV10's quantum vibrations of the atoms that the zero-point terms cover, with those under 50 cm⁻¹ raised to that. The spread is that of the methods with dispersion. It isn't the whole error, since tunnelling, other paths, anharmonic motion and the other atoms' entropy are left out. None is given where a barrier is too low for the theory, or from a molecule that the method binds by under 3kT. They haven't been checked against measurements, and aren't rates of growth or etching.", "tables": [{"of": "From the surface before the step over the saddle.", "rates": [{"celsius": 300, "log10_per_second": {"r²SCAN+rVV10": -0.9, "HSE06-D3(BJ)": -1.4, "rev-vdW-DF2": 1.4, "RPBE": 1.8, "ωB97M-V on a cluster": -3.6}, "spread_in_decades": 5.0}, {"celsius": 400, "log10_per_second": {"r²SCAN+rVV10": 1.2, "HSE06-D3(BJ)": 0.7, "rev-vdW-DF2": 3.2, "RPBE": 3.5, "ωB97M-V on a cluster": -1.1}, "spread_in_decades": 4.3}, {"celsius": 500, "log10_per_second": {"r²SCAN+rVV10": 2.8, "HSE06-D3(BJ)": 2.3, "rev-vdW-DF2": 4.5, "RPBE": 4.8, "ωB97M-V on a cluster": 0.7}, "spread_in_decades": 3.8}]}, {"of": "Backwards from the path's end over the saddle. The molecule can desorb instead, so this doesn't rank gases by how readily they react.", "rates": [{"celsius": 300, "log10_per_second": {"r²SCAN+rVV10": null, "HSE06-D3(BJ)": -1.2, "rev-vdW-DF2": null, "RPBE": null, "ωB97M-V on a cluster": null}}]}]}, "states": {"about": "All of these are r²SCAN+rVV10's, unless a key names another method. An atom's number is its place in the cell, and a bonded neighbour is any atom within about 1.3 times the sum of the covalent radii, which at a saddle can be a mere contact. Energies count from the surface before the step, with any arriving gas far away. An imaginary wavenumber is from DFT's curvature along a direction that the optimiser's model gave, so its size is a lower limit. Stiff vibrations are the harmonic ones above 1300 cm⁻¹, of the atoms around the reacting bonds alone. Bader's charges are left out where their basins were doubtful, and on a slab with covalent bonds between like atoms, where their signs can mislead. Löwdin's are on another scale, and are too positive by the electrons that their orbitals miss, as their mean shows. A slab's gap and edges are those of the whole thin slab at its k-points, surface states and underside included, so they aren't the material's own. Those points omit Γ, so they can overstate even the slab's gap, and serve only to compare states. Where a molecule has no bound empty level, its LUMO is a state of its box. The dipole is the whole cell's, and is positive where its positive end is on top.", "in_order": [{"state": "the surface before the step", "is": "a minimum", "energy_eV": 0.0, "lengths_Å": {"Cl162–H161": 2.82, "Sn12–H161": 1.7, "Ge11–Sn12": 4.59, "Ge11–Cl162": 2.18}, "stiff_vibrations_per_cm": [1868, 1936, 2039], "bonded_neighbours_Å": {"Ge11": "H145 1.54, Cl162 2.18, Ge23 2.44, Ge27 2.44", "Sn12": "H161 1.70, H146 1.72, Ge28 2.60, Ge24 2.60", "H161": "Sn12 1.70", "Cl162": "Ge11 2.18"}, "loewdin_charges_e": {"Ge11": 0.38, "Sn12": 0.41, "H161": -0.06, "Cl162": -0.27, "mean of all atoms": 0.03}, "gap_eV": {"r²SCAN+rVV10": 1.82, "HSE06-D3(BJ)": 2.21}, "band_edges_from_the_vacuum_eV": {"r²SCAN+rVV10": {"highest_filled": -5.26, "lowest_empty": -3.44}, "HSE06-D3(BJ)": {"highest_filled": -5.44, "lowest_empty": -3.22}}, "dipole_e_Å": 0.0}, {"state": "the path's start", "is": "a minimum", "energy_eV": 0.0, "lengths_Å": {"Cl162–H161": 2.82, "Sn12–H161": 1.7, "Ge11–Sn12": 4.59, "Ge11–Cl162": 2.18}}, {"state": "the saddle", "is": "a saddle", "energy_eV": 1.63, "lengths_Å": {"Cl162–H161": 1.39, "Sn12–H161": 2.24, "Ge11–Sn12": 3.49, "Ge11–Cl162": 2.85}, "angles_deg": {"Sn12–H161–Cl162": 174, "Ge11–Cl162–H161": 67}, "imaginary_wavenumber_per_cm": 221, "stiff_vibrations_per_cm": [1468, 1760, 2005], "bonded_neighbours_Å": {"Ge11": "H145 1.55, Ge27 2.43, Ge23 2.43", "Sn12": "H146 1.74, Ge24 2.63, Ge28 2.63", "H161": "Cl162 1.39", "Cl162": "H161 1.39"}, "loewdin_charges_e": {"Ge11": 0.28, "Sn12": 0.1, "H161": 0.17, "Cl162": -0.19, "mean of all atoms": 0.03}, "gap_eV": {"r²SCAN+rVV10": 1.05, "HSE06-D3(BJ)": 1.42}, "dipole_e_Å": 0.0}, {"state": "the path's end", "is": "a minimum", "energy_eV": 0.13, "lengths_Å": {"Cl162–H161": 1.29, "Sn12–H161": 3.02, "Ge11–Sn12": 2.67, "Ge11–Cl162": 4.15}, "stiff_vibrations_per_cm": [1771, 2064, 2792], "bonded_neighbours_Å": {"Ge11": "H145 1.54, Ge23 2.44, Ge27 2.45, Sn12 2.67", "Sn12": "H146 1.74, Ge24 2.61, Ge28 2.61, Ge11 2.67", "H161": "Cl162 1.29", "Cl162": "H161 1.29"}, "loewdin_charges_e": {"Ge11": 0.03, "Sn12": 0.33, "H161": 0.26, "Cl162": -0.19, "mean of all atoms": 0.03}, "gap_eV": {"r²SCAN+rVV10": 1.78, "HSE06-D3(BJ)": 2.17}, "dipole_e_Å": 0.07}, {"state": "the surface after the step", "is": "a minimum", "lengths_Å": {"Ge11–Sn12": 2.67}, "stiff_vibrations_per_cm": [1851, 2052], "bonded_neighbours_Å": {"Ge11": "H145 1.54, Ge23 2.44, Ge27 2.45, Sn12 2.67", "Sn12": "H146 1.72, Ge24 2.61, Ge28 2.61, Ge11 2.67"}, "loewdin_charges_e": {"Ge11": 0.03, "Sn12": 0.34, "mean of all atoms": 0.03}, "gap_eV": {"r²SCAN+rVV10": 1.78, "HSE06-D3(BJ)": 2.17}, "band_edges_from_the_vacuum_eV": {"r²SCAN+rVV10": {"highest_filled": -5.12, "lowest_empty": -3.34}, "HSE06-D3(BJ)": {"highest_filled": -5.29, "lowest_empty": -3.12}}, "dipole_e_Å": 0.19}, {"state": "the leaving gas", "is": "a molecule of HCl", "lengths_Å": {"Cl162–H161": 1.28}, "stiff_vibrations_per_cm": [2969], "bonded_neighbours_Å": {"H161": "Cl162 1.28", "Cl162": "H161 1.28"}, "loewdin_charges_e": {"H161": 0.28, "Cl162": -0.19, "mean of all atoms": 0.05}, "homo_lumo_gap_eV": {"r²SCAN+rVV10": 7.77, "HSE06-D3(BJ)": 8.29}}]}, "structures": {"about": "Positions in Å of the reacting groups and the atoms that hold them, with the vacuum along +z. The slab is periodic in its plane, so two bonded atoms may be printed a cell apart. The minima and saddles are r²SCAN+rVV10's.", "the path's start": "Ge11 7.66 8.00 15.35; Sn12 12.24 8.00 15.65; Ge23 8.07 5.95 14.08; Ge24 11.94 5.93 14.09; Ge27 8.07 10.05 14.08; Ge28 11.94 10.07 14.09; H145 6.15 8.00 15.65; H146 13.90 8.00 16.10; H161 11.32 8.00 17.08; Cl162 8.51 8.00 17.35", "the saddle": "Ge11 7.92 8.00 15.26; Sn12 11.37 8.00 15.74; Ge23 8.11 5.91 14.03; Ge24 11.92 6.00 14.12; Ge27 8.11 10.09 14.03; Ge28 11.92 9.99 14.13; H145 6.55 7.99 15.99; H146 12.74 7.99 16.83; H161 9.69 8.08 17.23; Cl162 8.57 8.15 18.04", "the path's end": "Ge11 8.60 7.99 15.39; Sn12 11.26 7.99 15.51; Ge23 8.10 6.00 14.08; Ge24 11.92 5.92 14.07; Ge27 8.10 10.01 14.09; Ge28 11.91 10.08 14.08; H145 7.93 7.98 16.78; H146 11.86 8.00 17.14; H161 10.83 9.16 18.25; Cl162 10.00 10.02 18.73"}, "run_times": ["relaxations with the learned potential PET-MAD and D3(BJ) (162 atoms): 49 s on 8 vCPUs (Intel Xeon).", "search for the step's paths with the learned potential PET-MAD and D3(BJ) (162 atoms): 1,403 s on 16 vCPUs (AMD EPYC).", "r²SCAN+rVV10 relaxation in our DFT code, with the learned potential PET-MAD choosing the steps, 2 runs (160 to 162 atoms): 140 to 244 s each on 16 vCPUs (AMD EPYC, AMD EPYC 9755).", "r²SCAN+rVV10 single point in our DFT code, with a search for lower electronic states, 6 runs (160 to 162 atoms): 325 to 1,212 s each on 16 vCPUs (AMD EPYC, AMD EPYC 9755, Intel Xeon).", "r²SCAN+rVV10 search for saddles and their ends in our DFT code, with the learned potential PET-MAD choosing the steps (162 atoms): 2,616 s on 16 vCPUs (AMD EPYC).", "r²SCAN+rVV10 relaxation of a molecule in our DFT code, with the learned potential PET-MAD choosing the steps (2 atoms): 16 s on 8 vCPUs (Intel Xeon).", "r²SCAN+rVV10 single point of a molecule in our DFT code, with a search for lower electronic states (2 atoms): 20 s on 8 vCPUs (Intel Xeon).", "rev-vdW-DF2 single point of a molecule in our DFT code, with a search for lower electronic states (2 atoms): 15 s on 8 vCPUs (AMD EPYC).", "RPBE single point of a molecule in our DFT code, with a search for lower electronic states (2 atoms): 14 s on 8 vCPUs (AMD EPYC).", "HSE06-D3(BJ) single point of a molecule in our DFT code, with a search for lower electronic states (2 atoms): 16 s on 8 vCPUs (AMD EPYC).", "rev-vdW-DF2 single point in our DFT code, with a search for lower electronic states (162 atoms): 222 s on 16 vCPUs (Intel Xeon).", "RPBE single point in our DFT code, with a search for lower electronic states (162 atoms): 222 s on 16 vCPUs (AMD EPYC).", "HSE06-D3(BJ) single point in our DFT code, with a search for lower electronic states (162 atoms): 40 s on one H200.", "rev-vdW-DF2 single points on 3 structures in our DFT code, with a search for lower electronic states (162 atoms): 728 s on 16 vCPUs (Intel Xeon 6975P-C).", "RPBE single points on 3 structures in our DFT code, with a search for lower electronic states (162 atoms): 581 s on 16 vCPUs (AMD EPYC).", "a run of our DFT code that needed more memory (160 atoms): 1,314 s on 16 vCPUs (Intel Xeon).", "HSE06-D3(BJ) single points on 3 structures in our DFT code, with a search for lower electronic states (162 atoms): 5,480 s on 32 vCPUs (AMD EPYC 9755).", "r²SCAN+rVV10 force constants by finite differences in our DFT code, 4 runs (160 to 162 atoms): 1,750 to 2,010 s each on 16 vCPUs (AMD EPYC).", "r²SCAN+rVV10 force constants by finite differences in our DFT code (2 atoms): 46 s on 8 vCPUs (AMD EPYC).", "single points of a molecule or a capped cluster in HSE06-D3(BJ), ωB97M-V, r²SCAN+rVV10, in a triple-zeta basis, in our DFT code, 3 runs (25 atoms): 38 to 87 s each on 16 vCPUs (AMD EPYC, Intel Xeon).", "single points of a molecule or a capped cluster in HSE06-D3(BJ), ωB97M-V, r²SCAN+rVV10, in a triple-zeta basis, in our DFT code, 2 runs (2 to 23 atoms): 8 to 73 s each on 8 vCPUs (AMD EPYC 9755)."]}